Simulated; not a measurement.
{"material": "amorphous SiO₂/largely crystalline HfO₂ with an oxide layer of 75% Sr and 25% Ga", "family": "dipole layers between amorphous silica and largely crystalline hafnia", "design": {"dopant": "Sr", "codopant": "Ga", "share": 25}, "added_cations_1e14_per_cm2": {"Ga": 1.81, "Sr": 5.44}, "method": "Learned potentials made this structure. NEP89 quenched the two films, and PET-MAD relaxed them, and then, with every mass set to 25 u, melted the middle of the stack at 5000 K, held it at 3200 K for 4.5 ps, cooled it to 1400 K in 9 ps and then to 100 K, and relaxed it. r²SCAN at 500 eV (PAW, Γ point, dipole correction) then relaxed it for up to 12 steps, towards 0.12 eV/Å. Atoms tagged 0 stayed where the potentials put them, and those tagged 2 moved as one body. The undoped stacks' and crystalline oxides' values were calculated beforehand in the DFT code, with the same PAW files. A threshold shift is the vacuum step of a blank, which is the same stack with a layer of HfO₂, less this stack's.", "check_against_measurements": "This method missed its check: for six elements, differences between mean shifts were 0.32 V off, where 0.25 was allowed and predicting no change gives 0.44. That supports a large change's direction, and not its size. The other quantities are unchecked. No measured shift was compared for Ga. Measured with Sr alone, in other stacks: the most negative of five caps of unknown dose (Kirsch et al., Applied Physics Letters, 2008), whose shifts were 0.25 to 0.6 V in size (Sivasubramani et al., VLSI Symposium 2007).", "limits": "There is no silicon channel, gate metal or fixed charge, and the layer was put at the interface by hand. The potentials have no explicit long-range electrostatics. PET-MAD's energies favour large dipoles more than r²SCAN's do, so it probably exaggerates differences between layers. The slab's free faces can set its gap. The melt's height is fixed by an assumed volume for each oxide, which the added thickness mostly repeats.", "note": "This is one small glass. Its step scatters from glass to glass by 0.6 to 1.2 V, depending on the layer, so only the mean of many is a prediction. A state's shares are as the DFT code divides it among the atoms, and another division would give other shares.", "zero_of_the_shifts": "The blank only adds HfO₂ to HfO₂, which should shift nothing, yet its vacuum step lies 0.26 ± 0.05 V from that of the stack with no layer, for an unknown cause. So the zero of these shifts is unsure by about that much, and those from the blank were mostly more negative than the measured ones.", "threshold_shift_of_all_cells_V": {"mean": -0.777, "standard_error": 0.074, "cells": 128, "mean_from_the_stack_with_no_layer": -0.512}, "r2SCAN": {"vacuum_step_hafnia_less_silica_eV": -0.162, "slab_gap_eV": 3.779, "highest_filled_state_shares": {"O": 0.95, "Si": 0.0, "Hf": 0.05, "Sr": 0.0, "Ga": 0.0}, "lowest_empty_state_shares": {"O": 0.59, "Si": 0.11, "Hf": 0.17, "Sr": 0.09, "Ga": 0.03}, "threshold_shift_V": -1.105, "largest_force_left_eV_per_angstrom": 0.117, "dopants": {"Ga": {"effective_coordination_number": 3.81, "oxygen_bond_angstrom": 1.825, "share_of_its_oxygens_on_Si": 0.62, "share_of_its_oxygens_on_Hf": 0.38}, "Sr": {"effective_coordination_number": 5.68, "oxygen_bond_angstrom": 2.569, "share_of_its_oxygens_on_Si": 0.59, "share_of_its_oxygens_on_Hf": 0.59}}, "Si_O_Si_bridges": 41, "oxygens_on_one_Si": 15, "O_O_bonds": 0}, "structure_from_the_learned_potentials": {"cell_angstrom": [10.5, 10.5, 29.0], "elements": "O O Si O O O O O O Si Si O Si Si Si O O O Si O O O Si O O O Si Si O O Si O O O Si O Si O O Si O O O O O Si O Si O Si Si O O Si Si Si O O O O O Si O O O O Si Si O O O O Hf O O Hf Hf O O Hf O O O Hf O O O O O O O O O Hf O O O Hf Hf O O Hf O Hf O O Hf O Hf O Hf O O O Hf O Hf Hf O O O O O Hf Hf O Hf Hf Hf Hf O O O O O O Hf O O O O Hf O O Sr O O Ga O O O Ga O Sr Sr Sr O Sr Sr O O", "tags": "01111011100000101111101111100001011011100010001001100011011011101101010121122121111122211211222211222111122221212111122222112112111111221122222211111111111111111", "positions_angstrom": [[4.499, 5.243, 8.124], [1.877, 2.615, 9.913], [7.27, 5.135, 11.365], [4.534, 8.897, 11.934], [2.205, 7.877, 11.217], [5.368, 9.921, 7.953], [6.511, 4.94, 12.735], [8.709, 0.204, 9.745], [10.414, 6.528, 10.65], [0.792, 3.009, 8.774], [7.914, 2.068, 6.5], [8.447, 5.785, 8.633], [2.76, 0.124, 5.759], [0.438, 2.083, 5.989], [8.999, 6.739, 9.836], [2.792, 8.955, 5.346], [1.669, 5.332, 12.09], [9.036, 8.236, 9.285], [0.996, 6.797, 11.876], [7.855, 6.64, 11.041], [0.523, 7.385, 13.268], [0.823, 3.657, 5.605], [3.857, 7.535, 11.434], [6.184, 1.118, 9.975], [9.924, 9.349, 11.643], [8.679, 4.303, 11.413], [1.742, 2.238, 11.494], [3.788, 9.513, 8.147], [1.086, 4.467, 8.055], [6.609, 2.054, 5.495], [2.963, 7.455, 6.177], [4.594, 6.919, 10.127], [4.731, 3.863, 5.869], [8.101, 1.864, 11.572], [4.808, 5.337, 9.746], [4.02, 1.155, 5.341], [3.187, 4.835, 12.453], [1.615, 0.621, 15.575], [5.55, 0.403, 13.229], [8.201, 5.135, 7.176], [9.337, 1.757, 5.747], [6.716, 5.608, 6.607], [0.158, 2.441, 11.985], [8.079, 3.522, 7.204], [2.84, 0.066, 7.379], [6.01, 0.874, 8.369], [6.32, 4.763, 10.07], [5.057, 2.26, 6.027], [9.622, 5.495, 6.406], [9.341, 2.878, 11.107], [7.53, 0.576, 10.736], [3.342, 8.028, 7.654], [1.396, 0.926, 5.299], [5.08, 5.308, 6.594], [5.101, 0.478, 14.799], [8.286, 7.317, 16.473], [7.493, 1.018, 7.69], [9.444, 1.382, 15.204], [3.865, 6.448, 12.615], [1.676, 6.366, 6.194], [3.977, 4.536, 10.924], [5.889, 9.386, 12.645], [9.853, 2.96, 9.574], [4.261, 6.503, 5.796], [3.581, 9.697, 9.718], [8.228, 6.358, 15.194], [0.707, 5.04, 6.543], [9.749, 9.495, 10.047], [0.707, 1.94, 7.571], [2.77, 3.072, 12.394], [5.08, 1.998, 7.64], [7.094, 9.787, 11.61], [8.948, 4.672, 22.162], [3.64, 2.314, 17.496], [3.274, 5.163, 17.242], [3.696, 2.085, 23.267], [7.196, 2.086, 23.269], [2.113, 10.055, 20.057], [5.445, 6.034, 23.642], [2.37, 8.428, 18.7], [10.076, 0.578, 17.598], [1.516, 1.828, 19.147], [0.284, 8.769, 19.003], [8.357, 0.222, 16.547], [0.192, 8.808, 21.886], [8.949, 3.23, 23.691], [3.696, 8.807, 21.883], [9.414, 6.696, 17.536], [1.563, 6.61, 18.98], [3.7, 6.086, 21.684], [6.789, 7.28, 17.19], [10.436, 3.659, 17.567], [7.19, 8.806, 21.884], [8.941, 9.92, 22.169], [7.194, 6.088, 21.684], [8.942, 0.786, 23.641], [1.995, 4.361, 20.059], [0.105, 0.27, 19.543], [5.444, 9.924, 22.172], [7.2, 3.557, 21.875], [1.945, 3.227, 23.685], [0.182, 3.453, 19.495], [5.252, 4.808, 19.875], [5.694, 2.127, 17.097], [7.967, 7.437, 19.604], [0.196, 6.088, 21.682], [5.449, 4.674, 22.16], [5.445, 0.789, 23.648], [0.193, 7.331, 23.272], [8.814, 10.048, 20.14], [3.694, 7.332, 23.272], [6.409, 8.356, 13.71], [8.94, 8.476, 23.696], [4.265, 7.488, 19.007], [9.91, 7.002, 19.523], [7.614, 1.938, 17.708], [6.319, 8.314, 18.99], [0.194, 2.084, 23.266], [1.944, 6.032, 23.638], [3.698, 3.556, 21.874], [1.944, 0.785, 23.639], [0.192, 0.837, 21.682], [7.219, 9.909, 18.094], [7.352, 0.905, 19.573], [7.191, 7.331, 23.273], [2.006, 0.643, 11.774], [0.424, 2.068, 16.351], [1.944, 9.919, 22.167], [3.47, 1.137, 19.302], [3.526, 5.513, 19.26], [9.33, 4.951, 19.917], [9.259, 2.032, 19.785], [3.856, 4.512, 13.988], [2.081, 8.273, 16.735], [3.702, 0.837, 21.684], [1.944, 8.475, 23.695], [3.487, 3.682, 15.897], [5.477, 1.814, 19.154], [7.192, 0.837, 21.685], [0.196, 3.557, 21.872], [5.441, 8.478, 23.701], [1.948, 4.671, 22.16], [8.945, 6.034, 23.64], [5.447, 3.232, 23.687], [8.663, 7.696, 13.21], [4.538, 1.982, 15.025], [5.653, 9.909, 20.074], [2.007, 9.783, 10.516], [5.702, 3.964, 16.526], [8.725, 8.832, 15.938], [3.505, 10.177, 17.943], [2.753, 9.891, 16.223], [1.578, 3.52, 15.503], [5.308, 2.777, 12.498], [0.346, 0.02, 13.542], [5.731, 6.206, 14.74], [6.42, 0.586, 15.757], [0.971, 5.931, 16.401], [7.274, 4.863, 18.558], [4.157, 9.739, 15.094], [0.658, 9.812, 9.359]]}, "structure_after_r2SCAN": {"cell_angstrom": [10.5, 10.5, 29.0], "elements": "O O Si O O O O O O Si Si O Si Si Si O O O Si O O O Si O O O Si Si O O Si O O O Si O Si O O Si O O O O O Si O Si O Si Si O O Si Si Si O O O O O Si O O O O Si Si O O O O Hf O O Hf Hf O O Hf O O O Hf O O O O O O O O O Hf O O O Hf Hf O O Hf O Hf O O Hf O Hf O Hf O O O Hf O Hf Hf O O O O O Hf Hf O Hf Hf Hf Hf O O O O O O Hf O O O O Hf O O Sr O O Ga O O O Ga O Sr Sr Sr O Sr Sr O O", "tags": "01111011100000101111101111100001011011100010001001100011011011101101010121122121111122211211222211222111122221212111122222112112111111221122222211111111111111111", "positions_angstrom": [[4.499, 5.243, 8.124], [1.864, 2.57, 9.893], [7.246, 5.173, 11.324], [4.518, 8.892, 11.839], [2.15, 7.898, 11.171], [5.368, 9.921, 7.953], [6.469, 5.018, 12.684], [8.707, 0.248, 9.731], [10.369, 6.578, 10.588], [0.792, 3.009, 8.774], [7.914, 2.068, 6.5], [8.447, 5.785, 8.633], [2.76, 0.124, 5.759], [0.438, 2.083, 5.989], [8.957, 6.79, 9.794], [2.792, 8.955, 5.346], [1.601, 5.347, 11.99], [8.97, 8.268, 9.197], [0.938, 6.824, 11.824], [7.802, 6.686, 10.981], [0.447, 7.379, 13.226], [0.823, 3.657, 5.605], [3.801, 7.549, 11.374], [6.171, 1.121, 9.965], [9.922, 9.304, 11.539], [8.661, 4.356, 11.398], [1.695, 2.216, 11.478], [3.788, 9.513, 8.147], [1.086, 4.467, 8.055], [6.609, 2.054, 5.495], [2.963, 7.455, 6.177], [4.556, 6.923, 10.083], [4.731, 3.863, 5.869], [8.078, 1.915, 11.535], [4.793, 5.345, 9.732], [4.02, 1.155, 5.341], [3.111, 4.842, 12.375], [1.42, 0.722, 15.454], [5.416, 0.443, 13.09], [8.201, 5.135, 7.176], [9.337, 1.757, 5.747], [6.716, 5.608, 6.607], [0.123, 2.472, 11.964], [8.079, 3.522, 7.204], [2.84, 0.066, 7.379], [6.01, 0.874, 8.369], [6.304, 4.771, 10.038], [5.057, 2.26, 6.027], [9.622, 5.495, 6.406], [9.322, 2.93, 11.09], [7.529, 0.609, 10.727], [3.342, 8.028, 7.654], [1.396, 0.926, 5.299], [5.08, 5.308, 6.594], [4.861, 0.49, 14.63], [8.096, 7.342, 16.31], [7.493, 1.018, 7.69], [9.205, 1.378, 14.972], [3.784, 6.459, 12.545], [1.676, 6.366, 6.194], [3.942, 4.538, 10.877], [5.836, 9.424, 12.576], [9.845, 2.999, 9.558], [4.261, 6.503, 5.796], [3.539, 9.716, 9.702], [8.084, 6.35, 15.052], [0.707, 5.04, 6.543], [9.722, 9.504, 9.957], [0.707, 1.94, 7.571], [2.726, 3.078, 12.333], [5.08, 1.998, 7.64], [7.106, 9.824, 11.61], [8.654, 4.685, 21.93], [3.374, 2.372, 17.336], [2.995, 5.231, 17.04], [3.402, 2.098, 23.036], [6.902, 2.099, 23.038], [1.843, 10.08, 19.824], [5.151, 6.047, 23.411], [2.105, 8.466, 18.481], [9.818, 0.63, 17.378], [1.244, 1.857, 18.938], [0.016, 8.804, 18.762], [8.113, 0.241, 16.34], [-0.102, 8.822, 21.654], [8.655, 3.243, 23.46], [3.402, 8.821, 21.651], [9.194, 6.725, 17.38], [1.311, 6.665, 18.81], [3.406, 6.099, 21.452], [6.576, 7.309, 16.972], [10.17, 3.702, 17.35], [6.896, 8.82, 21.653], [8.646, 9.934, 21.938], [6.9, 6.101, 21.452], [8.647, 0.799, 23.41], [1.714, 4.392, 19.829], [-0.167, 0.293, 19.319], [5.15, 9.937, 21.94], [6.906, 3.571, 21.644], [1.651, 3.24, 23.454], [-0.092, 3.474, 19.28], [4.966, 4.826, 19.659], [5.444, 2.158, 16.915], [7.705, 7.454, 19.394], [-0.098, 6.102, 21.451], [5.154, 4.687, 21.929], [5.15, 0.802, 23.417], [-0.101, 7.344, 23.04], [8.545, 10.06, 19.912], [3.4, 7.345, 23.04], [6.324, 8.41, 13.668], [8.646, 8.489, 23.465], [4.008, 7.518, 18.764], [9.666, 7.053, 19.366], [7.362, 1.947, 17.479], [6.065, 8.351, 18.78], [-0.1, 2.098, 23.034], [1.65, 6.045, 23.407], [3.404, 3.569, 21.642], [1.65, 0.798, 23.407], [-0.102, 0.85, 21.451], [6.99, 9.924, 17.89], [7.101, 0.939, 19.36], [6.896, 7.345, 23.042], [1.913, 0.619, 11.746], [0.148, 2.13, 16.135], [1.65, 9.932, 21.935], [3.212, 1.166, 19.116], [3.253, 5.566, 19.076], [9.065, 4.976, 19.692], [8.978, 2.051, 19.565], [3.761, 4.539, 13.901], [1.809, 8.334, 16.517], [3.408, 0.85, 21.453], [1.65, 8.488, 23.463], [3.225, 3.718, 15.77], [5.221, 1.835, 18.955], [6.897, 0.851, 21.454], [-0.098, 3.57, 21.64], [5.147, 8.492, 23.469], [1.654, 4.684, 21.929], [8.65, 6.047, 23.409], [5.153, 3.245, 23.455], [8.562, 7.707, 13.15], [4.312, 1.993, 14.878], [5.366, 9.92, 19.844], [1.942, 9.784, 10.466], [5.465, 3.999, 16.353], [8.549, 8.842, 15.75], [3.293, 10.216, 17.74], [2.537, 9.944, 16.05], [1.334, 3.577, 15.288], [5.285, 2.866, 12.538], [0.242, -0.072, 13.495], [5.569, 6.238, 14.675], [6.157, 0.557, 15.606], [0.702, 5.982, 16.173], [7.014, 4.93, 18.376], [3.875, 9.764, 14.838], [0.632, 9.802, 9.258]]}, "run_times": ["melt and quench of 2 cells with the learned potential PET-MAD, 64 runs (161 atoms): 2,079 to 7,228 s each on 4 vCPUs (AMD EPYC, Intel Xeon).", "r²SCAN relaxation, 128 runs (161 atoms): 100 to 903 s each on 16 vCPUs (AMD EPYC, Intel Xeon).", "HSE06 single point, 4 runs (161 atoms): 386 to 603 s each on 16 vCPUs (AMD EPYC)."]}